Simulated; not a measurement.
{"formula": "V2PdPt", "space_group": "P4/mmm", "property": "magnetic moments under pressure", "method": {"name": "r²SCAN, from cells of slightly less and more volume with the shape and atoms relaxed, at 0 K", "program": "dft", "known_error": "In our tests of r²SCAN on three strongly magnetic metals, the net moment's fall with pressure was within 12% of the measured one in two of them, but three times too small in YFe₂, and in 29 crystals whose d ln m/d ln V was 1 or more, another meta-GGA found no magnetic order in half, and typically differed by a factor of two in the rest."}, "notes": ["r²SCAN can give V, Cr or Mn moments that are too large, or that the real metal lacks, and may then make it far too soft. In one test, on ten metals in which a third or more of the atoms were of those elements and had at least 1 μB, three bulk moduli were 24 to 43% below the measured ones, and the rest within 18%.", "The values leave out spin–orbit coupling.", "The remaining notes are on the crystal's structure and ground state.", "r²SCAN can give a metal moments that are too large, or that the real one lacks, and can choose the wrong order."], "values": {"log_moment_slope_with_log_volume": 4.26, "hydrostatic_bulk_modulus_GPa": 187}, "structure": {"cell": {"a": 3.834, "c": 3.865}, "sites": [["V", "2e", 0, 0.5, 0.5], ["Pd", "1a", 0, 0, 0], ["Pt", "1c", 0.5, 0.5, 0]], "relaxed_in": "r²SCAN", "starting_structure": "a calculated one from the Alexandria database"}, "ground_state": {"method": "r²SCAN", "program": "dft", "energy_above_hull_meV_per_atom": 59, "magnetic_order": "antiferromagnetic"}, "notes_on_the_results": {"notes": ["With 2% less and more volume (steps of 0.02 in ln V), and the shape and atoms relaxed, in the same magnetic order, the pressure changes by +3.96 and −3.54 GPa, which is a bulk modulus of 187 GPa. Each 1% of volume changes a by 0.41% and c by 0.19%.", "The integral of the spin density's size, which is 0.70 μB per atom, changes by −8.71% when squeezed and by +8.33% when stretched, so d ln m/d ln V is 4.26."]}, "run_times": {"this_property": ["r²SCAN relaxation in a fixed cell, 5 runs (4 atoms, 3,456 k-points, spin-polarised, 1 step): 19 to 30 s each on 16 vCPUs (Intel Xeon), summing to 2.1 min."]}}